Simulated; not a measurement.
{"material": "amorphous Hf₈₀Al₁₅Zr₅ oxynitride with 27% N", "family": "amorphous high-κ oxides", "design": {"base": "Hf", "second": "Zr", "second_percent": 5, "third": "Al", "third_percent": 15, "fourth": null, "fourth_percent": 0, "nitrogen": 27}, "nominal_atomic_percent": {"Al": 5.56, "Hf": 29.67, "N": 16.99, "O": 45.92, "Zr": 1.85}, "method": "One cell of this glass, which learned potentials quenched from the melt and DFT then relaxed. One cell's values scatter about the glass's. Springs kept the hot anions from pairing. So fast a quench leaves more disorder than a real glass has, and the composition may really crystallise or unmix. VASP then calculated the cells in r²SCAN+rVV10 at one k-point, without spin. A cell counts as relaxed if no force is over 0.15 eV/Å. A learned potential proposes how the ions follow a strain or a field, and directions in which it slides are pinned. That can leave one cell's modulus a fifth too high. The moduli are Voigt's averages, an upper bound. Neighbours are counted within 1.32 times the cation's usual distance to its three nearest anions, and their means are over the cations. The mean bond length averages each kind of bond's median. The formation energy is from the elements' crystals and molecules, whose runs had their own cutoff and k-meshes, with no correction. The electrons' responses are plain r²SCAN's. The spectrum is of independent electrons on a finer mesh, with the empty bands raised by HSE06's shift. Tauc's line is fitted where α is 30,000 to 200,000 per cm, and no gap is given where it ends well below the cells' lowest transitions. The index is at 633 nm, from ε∞ in a finite field, with that spectrum's dispersion.", "check_against_measurements": {"summary": "Against measurements on dense films and bulk glasses of oxides and oxynitrides, this method's mean error, and its root-mean-square error in a change, were: density 1% low and 5% (45 cases); Young's modulus 18% low and 21% (29 cases); index 1% high and 3% (34 cases); dielectric constant κ 3% low and 37% (76 cases); Tauc gap 13% low and 23% (31 cases, and 1 with no value). Over amorphous materials of all sorts, they were 1% high and 2% for 50 bond lengths, and 1% high and 13% for 53 coordination numbers. No formation energy or thermal conductivity was compared.", "properties": {"density": {"bar": "met", "least_change_taken_as_resolved": "12%"}, "Young's modulus": {"bar": "missed, with an error in a change of 21% (23% among films), against a bar of 11% and 64% for predicting no change", "least_change_taken_as_resolved": "26%"}, "refractive index": {"bar": "missed, with an error in a change of 4.1% among films, against a bar of 3.5% and 19% for predicting no change", "least_change_taken_as_resolved": "7%"}, "dielectric constant κ": {"bar": "missed, with an error in a change of 37% (45% among films), against a bar of 15% and 90% for predicting no change", "least_change_taken_as_resolved": "57%"}, "Tauc gap": {"bar": "missed, with an error in a change of 23%, against a bar of 9% and 39% for predicting no change", "least_change_taken_as_resolved": "26%"}, "mean bond length": {"bar": "missed, with an error in a change of 2.7% among films, against a bar of 2% and 22% for predicting no change", "least_change_taken_as_resolved": "4%"}, "mean coordination number": {"bar": "missed, with an error in a change of 13% (15% among films), against a bar of 10% and 69% for predicting no change", "least_change_taken_as_resolved": "17%"}}}, "atoms_in_the_cell": {"Al": 6, "Hf": 31, "N": 18, "O": 48, "Zr": 2}, "density_g_per_cm3": 9.006, "youngs_modulus_gpa": 159.396, "mean_coordination": 6.026, "mean_bond_length_angstrom": 2.103, "formation_energy_ev_per_atom": -3.073, "static_dielectric_constant": 24.395, "refractive_index": 2.282, "tauc_gap_ev": 3.838, "bulk_modulus_gpa": 139.416, "shear_modulus_gpa": 60.864, "electronic_dielectric_constant": 4.971, "hse06_gap_between_levels_at_gamma_ev": 3.49, "failures": [], "structure_from_the_learned_potential": {"cubic_cell_side_angstrom": 10.872, "positions_angstrom": {"Al": [[4.015, 8.171, 3.308], [0.64, 2.242, 8.75], [0.382, 2.813, 3.218], [3.721, 2.499, 1.282], [7.987, 9.347, 6.484], [2.047, 7.299, 5.559]], "Hf": [[6.129, 6.853, 7.929], [6.059, 2.306, 9.626], [0.981, 5.878, 3.276], [6.755, 3.809, 5.619], [0.06, 9.736, 6.977], [6.492, 2.814, 2.457], [9.996, 10.035, 10.028], [0.642, 6.764, 8.7], [5.865, 7.188, 0.987], [6.234, 10.0, 9.066], [5.636, 10.838, 4.316], [3.708, 1.799, 7.425], [1.908, 8.1, 0.81], [3.855, 4.856, 6.941], [8.668, 7.26, 10.253], [10.24, 8.627, 3.804], [2.715, 10.333, 5.253], [6.32, 6.812, 4.57], [4.702, 10.382, 1.229], [8.578, 1.138, 4.666], [3.345, 8.606, 8.017], [2.29, 0.079, 9.716], [0.496, 3.942, 5.893], [7.841, 10.538, 1.65], [1.681, 0.117, 2.267], [0.762, 4.615, 0.13], [9.308, 6.509, 5.867], [8.908, 1.295, 7.819], [3.136, 2.743, 4.54], [3.867, 4.512, 10.18], [9.444, 2.454, 0.833]], "N": [[1.63, 3.988, 3.919], [3.56, 10.068, 3.291], [5.599, 5.692, 6.162], [10.69, 3.05, 10.18], [5.996, 0.589, 2.374], [4.611, 3.554, 8.512], [7.313, 10.501, 5.291], [10.129, 8.324, 8.946], [2.592, 10.575, 7.532], [2.246, 2.982, 6.511], [7.987, 2.759, 9.178], [10.168, 5.815, 10.079], [8.066, 10.292, 8.223], [0.039, 0.465, 8.696], [9.6, 8.601, 5.954], [5.223, 3.138, 0.428], [7.032, 4.638, 3.758], [3.048, 0.802, 0.861]], "O": [[5.483, 8.659, 4.342], [2.194, 5.622, 6.128], [0.224, 1.578, 1.947], [1.394, 7.994, 7.196], [10.04, 5.104, 4.481], [4.337, 2.825, 2.92], [8.849, 8.989, 0.504], [10.222, 6.929, 2.52], [4.162, 0.893, 5.52], [1.604, 6.234, 1.309], [0.989, 10.013, 0.138], [7.734, 6.487, 1.121], [10.554, 4.147, 2.008], [7.356, 7.611, 6.486], [1.957, 5.156, 9.415], [4.066, 6.567, 8.12], [3.34, 8.508, 5.865], [4.718, 3.306, 5.817], [2.639, 7.088, 3.788], [3.792, 8.345, 1.371], [8.36, 1.64, 2.558], [8.274, 7.063, 4.074], [10.629, 5.582, 7.239], [9.849, 0.424, 6.199], [8.932, 0.637, 0.187], [10.418, 2.98, 7.532], [10.302, 2.531, 4.655], [0.415, 7.1, 4.863], [5.35, 8.799, 7.673], [0.839, 9.765, 5.006], [7.993, 2.269, 6.34], [2.56, 3.703, 0.716], [1.914, 1.219, 3.956], [5.381, 0.905, 8.267], [6.66, 8.06, 9.827], [2.092, 7.939, 9.685], [3.983, 9.788, 9.831], [6.595, 2.057, 4.386], [0.967, 9.072, 2.417], [6.194, 0.373, 10.674], [8.014, 3.801, 1.338], [7.667, 5.925, 8.98], [4.8, 6.122, 10.628], [6.33, 9.08, 1.46], [9.111, 10.148, 3.18], [5.205, 6.73, 2.83], [2.38, 1.98, 9.114], [8.235, 4.884, 6.672]], "Zr": [[8.708, 5.365, 2.673], [9.088, 4.418, 8.638]]}}, "structure_relaxed_by_dft": {"cubic_cell_side_angstrom": 10.834, "positions_angstrom": {"Al": [[4.024, 8.118, 3.302], [0.726, 2.262, 8.605], [0.281, 2.822, 3.138], [3.69, 2.479, 1.302], [7.98, 9.305, 6.495], [2.028, 7.261, 5.528]], "Hf": [[6.099, 6.817, 7.944], [6.059, 2.293, 9.619], [0.985, 5.854, 3.261], [6.704, 3.782, 5.627], [0.109, 9.749, 6.952], [6.454, 2.838, 2.454], [9.952, 9.998, 9.99], [0.66, 6.751, 8.683], [5.843, 7.18, 0.98], [6.219, 9.969, 9.045], [5.604, 10.798, 4.317], [3.726, 1.789, 7.394], [1.881, 8.064, 0.835], [3.808, 4.855, 6.937], [8.658, 7.232, 10.238], [10.17, 8.6, 3.797], [2.7, 10.286, 5.208], [6.332, 6.786, 4.579], [4.669, 10.342, 1.252], [8.537, 1.126, 4.636], [3.336, 8.589, 7.977], [2.261, 0.081, 9.695], [0.438, 3.909, 5.846], [7.819, 10.534, 1.629], [1.592, 0.128, 2.236], [0.785, 4.563, 0.124], [9.29, 6.497, 5.871], [8.887, 1.298, 7.815], [3.074, 2.725, 4.522], [3.873, 4.491, 10.16], [9.313, 2.505, 0.673]], "N": [[1.57, 3.929, 3.86], [3.585, 10.006, 3.268], [5.576, 5.665, 6.17], [10.694, 3.033, 10.063], [5.987, 0.59, 2.387], [4.629, 3.55, 8.492], [7.289, 10.46, 5.299], [10.083, 8.27, 8.926], [2.539, 10.52, 7.469], [2.159, 2.911, 6.537], [8.025, 2.733, 9.3], [10.141, 5.774, 10.046], [8.088, 10.235, 8.241], [0.1, 0.46, 8.664], [9.588, 8.579, 5.959], [5.205, 3.102, 0.454], [7.005, 4.652, 3.781], [3.009, 0.788, 0.873]], "O": [[5.479, 8.615, 4.354], [2.169, 5.558, 6.026], [0.191, 1.578, 1.887], [1.395, 7.93, 7.156], [10.018, 5.087, 4.455], [4.305, 2.802, 2.936], [8.853, 8.96, 0.553], [10.194, 6.896, 2.468], [4.135, 0.893, 5.504], [1.609, 6.192, 1.292], [0.964, 9.981, 0.167], [7.705, 6.498, 1.145], [10.459, 4.129, 1.943], [7.36, 7.558, 6.51], [1.986, 5.141, 9.376], [4.02, 6.553, 8.079], [3.328, 8.455, 5.828], [4.647, 3.297, 5.81], [2.629, 7.057, 3.758], [3.782, 8.292, 1.341], [8.305, 1.685, 2.478], [8.29, 7.079, 4.07], [10.606, 5.553, 7.226], [9.808, 0.433, 6.184], [8.903, 0.631, 0.16], [10.338, 2.952, 7.47], [10.205, 2.507, 4.602], [0.397, 7.09, 4.831], [5.347, 8.755, 7.656], [0.826, 9.729, 4.963], [7.92, 2.251, 6.381], [2.559, 3.692, 0.742], [1.907, 1.172, 3.944], [5.399, 0.908, 8.225], [6.66, 8.049, 9.811], [2.088, 7.959, 9.659], [3.992, 9.796, 9.776], [6.582, 2.055, 4.382], [0.946, 9.019, 2.421], [6.212, 0.383, 10.655], [7.917, 3.848, 1.313], [7.659, 5.898, 8.965], [4.895, 6.076, 10.508], [6.31, 9.066, 1.452], [9.094, 10.19, 3.207], [5.206, 6.702, 2.827], [2.44, 1.973, 9.112], [8.214, 4.857, 6.639]], "Zr": [[8.674, 5.37, 2.641], [9.096, 4.417, 8.625]]}}, "run_times": ["melt and quench on the learned potential PET-MAD-S 1.6 (with VASP's single points, to correct its pressure), 6 runs (97 to 105 atoms): 4,575 to 6,241 s each on 4 vCPUs (AMD EPYC, Intel Xeon).", "r²SCAN+rVV10 relaxation in VASP, 6 runs (97 to 105 atoms): 394 to 1,379 s each on 16 vCPUs (AMD EPYC).", "r²SCAN response to a field in VASP, 4 runs (100 to 105 atoms): 947 to 1,639 s each on 16 vCPUs (AMD EPYC, Intel Xeon).", "r²SCAN+rVV10 force constants in VASP, 4 runs (100 to 105 atoms): 571 to 1,027 s each on 16 vCPUs (AMD EPYC, Intel Xeon).", "r²SCAN+rVV10 elastic constants in VASP, 6 runs (97 to 105 atoms): 842 to 1,601 s each on 16 vCPUs (AMD EPYC, Intel Xeon).", "HSE06 levels in VASP, 4 runs (100 to 105 atoms): 171 to 291 s each on 16 vCPUs (AMD EPYC, Intel Xeon).", "r²SCAN optical spectrum in VASP, 4 runs (100 to 105 atoms): 540 to 901 s each on 16 vCPUs (AMD EPYC)."]}